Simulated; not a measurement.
{"formula": "Rb3PmAc2Se6", "space_group": "C2/m", "property": "relaxed structure and formation energy", "method": {"name": "r²SCAN+rVV10", "program": "our DFT code", "known_error": "On compounds with a large volume per atom in our tests, it missed measured formation enthalpies by 0.06 eV per atom and volumes by 1.7% on average."}, "notes": ["A learned potential took the relaxation's first steps, and DFT finished it. No distortion of lower symmetry was looked for, except any that an order of spins or orbitals brings, so the crystal may be unstable against one.", "The hull is built from a list of measured and predicted phases of these elements, in the same method. Most of those were relaxed by a learned potential and then loosely by DFT, which in a few left the potential's cell as it was.", "The density takes Pm's mass number as 145.", "A label such as Rb1 counts that element's sites, in the structure's order.", "The formation energy is relative to bcc Rb, double hcp Pm, fcc Ac and trigonal Se.", "Our list of phases has no other structure of this formula, so none was compared.", "Pm is calculated as trivalent, with its 4f electrons held in the core, so their moment and levels are left out. Its PAW file is pslibrary's, regenerated with an added f projector that was set by agreement with VASP.", "Holding 4f in the core leaves false steps in formation energy from one lanthanide to the next. The energy above the hull mostly cancels these steps. A frozen 4f shell overstates the lanthanides' contraction. In our r²SCAN tests against measured cells, insulators' volumes were typically 2% too large with Pr or Nd and 1 to 2% too small with Dy to Tm, against 0.5% too large with Y, La or Lu.", "Promethium and actinium have no stable isotopes, so this crystal is radioactive.", "The gap in r²SCAN+rVV10 is usually too narrow, but the 4f levels that are left out, above all Pr's and Tb's, can really lie inside a wide gap, and make the real one narrower still."], "structure": {"cell": {"a": 7.775, "b": 13.467, "c": 8.324, "beta": 108.17}, "sites": [["Rb", "2a", 0, 0, 0], ["Rb", "4g", 0, 0.3318, 0], ["Pm", "2d", 0, 0.5, 0.5], ["Ac", "4h", 0, 0.1665, 0.5], ["Se", "4i", 0.2491, 0, 0.708], ["Se", "8j", 0.2295, 0.3398, 0.7078]], "relaxed_in": "r²SCAN+rVV10", "before_relaxation": {"source": "a calculated one from the Alexandria database", "space_group": "C2/m", "cell": {"a": 7.838, "b": 13.575, "c": 8.456, "beta": 108.02}, "sites": [["Rb", "2a", 0, 0, 0], ["Rb", "4g", 0, 0.3325, 0], ["Pm", "2d", 0, 0.5, 0.5], ["Ac", "4h", 0, 0.1665, 0.5], ["Se", "4i", 0.2475, 0, 0.7045], ["Se", "8j", 0.2286, 0.3395, 0.7046]]}}, "values": {"formation_energy_eV_per_atom": -2.065, "energy_above_hull_meV_per_atom": 6, "band_gap_eV": 2.61, "gap_is_direct": false, "least_direct_gap_eV": 2.81, "density_g_per_cm3": 5.33, "volume_Å3_per_atom": 34.5, "magnetic_order_without_4f_moments": "none", "dimensions_of_bonding": 3, "is_polar": false, "nearest_neighbours_Å": {"Pm–Se": 2.98, "Ac–Se": 3.11, "Rb–Se": 3.44}, "neighbours": {"Rb1": "6 Se (4 at 3.44 and 2 at 3.55 Å) [RbSe₆ octahedron, angles 78 to 102°]", "Rb2": "6 Se (2 at 3.44, 2 at 3.45 and 2 at 3.53 Å) [RbSe₆ octahedron, angles 78 to 100°]", "Pm": "6 Se at 2.98 Å [PmSe₆ octahedron]", "Ac": "6 Se at 3.11 Å [AcSe₆ octahedron, angles 83 to 95°]", "Se1": "1 Pm at 2.98 Å, 2 Ac at 3.11 Å and 3 Rb (2 at 3.45 and 1 at 3.55 Å)", "Se2": "1 Pm at 2.98 Å, 2 Ac at 3.11 Å and 3 Rb (2 at 3.44 and 1 at 3.53 Å)"}, "lowest_mixture_of_other_formulas": [{"formula": "RbAcSe2", "space_group": "R-3m", "share_of_atoms": 0.667, "formation_energy_eV_per_atom": -2.092, "structure_is_by_analogy": true}, {"formula": "RbPmSe2", "space_group": "R-3m", "share_of_atoms": 0.333, "formation_energy_eV_per_atom": -2.03, "structure_is_by_analogy": true}], "energy_above_that_mixture_meV_per_atom": 6}, "notes_on_the_results": {"notes": ["Through its 6 Se, Pm shares edges with 6 Ac. Through its 6 Se, Ac shares edges with 3 Pm and 3 Ac. That count leaves out Rb.", "No moments survive from a start with parallel spins.", "The band gap is indirect, from Γ to the zone-boundary point k = (0, 1, 0). The least direct gap lies at the zone-boundary point k = (0, 1, 0). Here k is in the reciprocal axes of the conventional cell.", "A further run with spin–orbit coupling gave no result, since in it the electrons did not reach self-consistency."]}, "run_times": {"relaxation_and_ground_state": ["The learned potential PET-OMat, first guess at the structure, which DFT may not use (12 atoms): 8 s on 4 vCPUs (AMD EPYC).", "Our DFT code, r²SCAN+rVV10 single point (12 atoms, 3×3×3 k-mesh, spin-polarised): 1.8 min on 4 vCPUs (Intel Xeon).", "Our DFT code, r²SCAN+rVV10 single point (12 atoms, 100 k-points): 23 s on 16 vCPUs (Intel Xeon).", "Our DFT code, r²SCAN+rVV10 relaxation (12 atoms, 3×3×3 k-mesh, 6 steps): 61 s on 16 vCPUs (Intel Xeon).", "Our DFT code, r²SCAN+rVV10 single point with band energies, 2 runs (12 atoms, 3×3×3 k-mesh): 26 s (bands at 45 k-points) and 31 s (bands at 81 k-points) on 16 vCPUs (Intel Xeon).", "Our DFT code, r²SCAN+rVV10 single point with band energies (12 atoms, 3×3×3 k-mesh, bands at 15 k-points): 67 s on 4 vCPUs (Intel Xeon)."]}}